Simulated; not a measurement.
{"formula": "CePa4N5", "space_group": "R-3m", "property": "band gap", "method": {"name": "HSE06, without phonons or spin–orbit coupling", "program": "dft", "known_error": "In our tests HSE06 left no gap in two magnets that are measured to have one of about 1 eV or more."}, "notes": ["The calculation keeps the crystal's symmetry, so it could miss a gap that needs orbitals or charges to order, or atoms to pair.", "The remaining notes are on the crystal's structure and ground state.", "Few compounds of Pa have been made, so a missing competing phase is likelier than usual.", "r²SCAN leaves the 4f electron of trivalent Ce at the Fermi level, which can make an insulator a metal. A partly filled 4f shell has several states in r²SCAN, and a calculation can end in one that is up to 0.1 eV per atom above the lowest.", "DFT can miss strong correlation in the 5f bands of protactinium, so the real states at the Fermi level may be quite different."], "caution": "Some of these results are doubtful; see the notes after them.", "structure": {"cell": {"a": 3.51, "c": 43.031}, "sites": [["Ce", "3a", 0, 0, 0], ["Pa", "6c", 0, 0, 0.1997], ["Pa", "6c", 0, 0, 0.4007], ["N", "3b", 0, 0, 0.5], ["N", "6c", 0, 0, 0.1003], ["N", "6c", 0, 0, 0.2965]], "relaxed_in": "r²SCAN", "starting_structure": "a calculated one, made by putting other elements into a structure from the Materials Project or the Crystallography Open Database and relaxing it with the learned potential PET-OMat"}, "values": {"band_gap_eV": 0.0, "sizes_of_the_largest_moments_within_atomic_spheres_μB": {"Ce": 0.85}}, "ground_state": {"method": "r²SCAN", "program": "dft", "energy_above_hull_meV_per_atom": 3, "band_gap_eV": 0.0, "band_gap_with_spin_orbit_eV": 0.0, "magnetic_order": "antiferromagnetic", "kind_of_order_is_decided_in_this_method": false}, "notes_on_the_results": {"notes": ["The moments change markedly in HSE06: one on Ce is 0.85 μB and has turned over, against 0.42 μB in r²SCAN.", "HSE06's run for the gap ends with other moments than the ground state's: the net moment per formula unit goes from 0.00 to 0.77 μB.", "The remaining notes are on the crystal's structure and ground state.", "The magnetic order is undecided, since the lowest states are too close to rank with confidence. DFT often gives a metal weak moments that the real one lacks, so this one's may not be real."]}, "run_times": {"this_property": ["HSE06 single point with band energies (40 atoms, 15 k-points, bands at 14 k-points, spin-polarised): 66 min on 32 vCPUs (Intel Xeon).", "PBEsol+U single point, with its SCF unconverged, 2 runs (40 atoms, 15 k-points, spin-polarised): 12 min each on 4 vCPUs (Intel Xeon).", "PBEsol+U single point (40 atoms, 15 k-points, spin-polarised): 34 min on 16 vCPUs (Intel Xeon).", "PBEsol+U single point, 2 runs (40 atoms, 15 k-points, spin-polarised): 5.2 to 11 min each on 4 vCPUs (Intel Xeon).", "PBEsol+U search for the lowest filling of the orbitals (40 atoms, 15 k-points, spin-polarised, light settings): 13 min on 16 vCPUs (Intel Xeon).", "HSE06 single point with band energies, with its SCF unconverged, 2 runs (40 atoms, 15 k-points, bands at 14 k-points, spin-polarised): 14 to 20 min each on 32 vCPUs (Intel Xeon).", "Together these used 69 vCPU-hours."]}}